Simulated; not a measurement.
{"film": "amorphous In–Zn oxide (In:Zn = 1:5)", "defect": "one H in an oxygen vacancy", "method": "Plane-wave PAW DFT in VASP 6.6.1, with the potentials In_d, Ga_d_GW, Zn, O and H, at 450 eV, in a periodic amorphous cell of about 72 metal atoms, made self-consistent at the one k-point (¼, ¼, ¼). Each run begins with a rough one in PBEsol, which in a charged cell gives a BRMIX warning, as it starts from neutral atoms. Every run is a single point at a structure that r²SCAN relaxed in our DFT code, in a cell that a learned potential had quenched. A defect's structure is a minimum from a search about one site. It needn't be the lowest there, nor its charge the stable one. The cell has one defect for about 100 O, and a uniform background cancels any charge. Its O are matched to the perfect film's by the least movement, which also names any vacant site, and a distance from the defect is from the nearest of that site and its H. r²SCAN and LAK are meta-GGAs, and HSE06 is a screened hybrid. A shift is a core electron's binding energy, as XPS sees it, less its element's mean in the perfect cell. An initial-state shift has no hole, and is that of the depth of r²SCAN's 1s level, for the metals too. A shift with the hole comes from the cost in total energy of taking an electron from one atom's O 1s, In 3d, Ga 2p or Zn 2p shell and out of the cell, while the valence electrons relax, without spin, and the atoms and the other core electrons are held. That cost less the 1s level's depth is set against its mean over eight O, or two atoms of that metal, drawn at random from the perfect cell, and the difference is added to the initial-state shift. A defect's cell is aligned with the perfect one on the levels of the half of the atoms that lie furthest from the defect. The atoms described are any hydroxyl's O, the nearest metal to any H on metal and, where electrons are trapped, the nearby metal or pair of metals whose spheres gain most s electrons in r²SCAN. Beside an H, those must also match the metals that hold the electrons in our DFT code. If that leaves no O or no metal, the most changed one is added, which is that within 4 Å whose 1s level the defect moves most, up or down. In, Ga and Zn count as bonded to O within 2.65, 2.35 and 2.5 Å, and to H within 2.45, 2.2 and 2.25, and H to O within 1.3.", "film's_making": "The film is modelled by 6 cubic, periodic and stoichiometric cells of 150 atoms, with no surface and no hydrogen of their own. A learned potential cooled each from a melt, at 30 K/ps from 1,900 to 700 K, at no pressure. Most compositions were cooled more slowly, but those like this one then tend to crystallise. 2 more of this film's cells were dropped for beginning to crystallise. r²SCAN relaxed the cells to zero pressure, though a cube keeps a shear stress of about 1 GPa, and aged them: it put a vacancy (neutral, and +2) or a proton at each O, or a hydride beside each metal atom, relaxed, undid that and relaxed again, and kept any form that was over 0.04 eV lower with no O–O or metal–metal bond. A wider search can still find lower ones. A sputtered or ALD film isn't made so, and its structure may differ.", "known_errors": "An initial-state shift can have the wrong sign beside a defect: in our first 450 or so defects, r²SCAN's hole added 0.4 to 1.0 eV at a hydroxyl, and took 0.3 to 1.0 eV from a metal with trapped electrons, 0.2 ± 0.1 from a hydride's metal and 0.1 ± 0.2 from an O beside a vacancy. Beside a charged defect that was alone, with no free carriers, the shifts would be roughly 0.2 eV higher for each positive charge and lower for each negative one, which can be 100% of them, and that isn't added. The few drawn atoms leave the zero of the shifts with a hole unsure by about 0.04 eV, or 8% of a shift of 0.5 eV. In five defects' cells, a cutoff of 600 eV or four k-points moved r²SCAN's shifts by at most 0.01 eV, or 2% of their mean size. Between gases, such shifts were within about 5% of those of PySCF with all electrons, though each metal had only two or three gases. No larger cell was tried, and no second code has repeated a film.", "lab_check": "Against hydroxyls' measured O 1s shifts in eight crystalline hydroxides and oxyhydroxides, r²SCAN's were 14% (0.16 eV) off on average, mostly too small, which passes our bar of 25%. LAK's and HSE06's were 12% off. In amorphous InGaZnO₄, ZnGa₂O₄ and ZnAl₂O₄, seven separations of O 1s from a metal's line, less the same in that metal's own oxide, were 92% (0.23 eV) off in r²SCAN, which misses that bar, though the sources themselves scatter by 0.1 to 0.3 eV. The shifts of metal–metal bonds in GaSe and InSe had the right sign and were 33% too small, but are too few for a test. No shift at a vacancy or a hydride was checked.", "series": "XPS shifts: single H atoms in oxygen vacancies in amorphous In–Zn oxide (In:Zn = 1:5)", "cell": {"name": "cell 1, site 131", "atoms_with_no_defect": "In12 Zn60 O78", "side_Å": 12.31, "film's_density_g/cm³": 5.92}, "charge": "−1", "hydrogen_is": "H on metal", "metals_about_the_vacant_site_in_the_perfect_film": "Zn4", "atoms_within_4_Å_of_the_defect_or_described_below,_by_their_numbers_in_this_cell,_xyz_in_Å": "the vacant site: -0.22 0.20 -0.33; H 149: 0.00 0.00 0.00; Zn 47: 1.38 0.95 0.17; Zn 32: -1.36 0.33 1.23; Zn 58: 0.71 -1.63 -0.95; O 83: -1.25 2.33 0.65; Zn 68: 0.78 1.43 -2.57; O 76: 1.03 -2.63 0.66; O 82: 2.90 -0.32 0.55; O 130: -2.31 -1.58 1.02; O 84: 1.94 2.16 -1.29; Zn 35: -1.43 -1.07 -2.92; O 80: -0.55 0.58 3.03; O 128: -0.92 -2.58 -1.68; Zn 61: -1.47 3.13 -1.12; O 119: 0.36 -0.12 -3.57; In 9: 2.19 -1.61 2.07; O 97: 2.14 2.11 1.63; O 113: -0.77 2.53 -2.79; Zn 15: -1.71 -3.12 0.00; O 85: -2.83 0.28 -2.81; Zn 26: 3.27 -1.36 -1.18; Zn 52: 1.62 -1.66 -3.21; O 93: -3.39 0.89 1.87", "about_this_form": ["A wider search in r²SCAN has since found a lower form at this site and charge.", "In r²SCAN this form's highest filled level lies over the conduction edge or within 0.3 eV of it, so in a larger cell the band may take its electrons.", "The perfect film here is a lower form of the cell, to which the search for this defect led, though the drawn atoms are the first form's.", "Its H is bonded as at charge +1, and metals nearby trap the two further electrons. Except in Ga-rich films with no In, such forms nearly always lie over their site's form at +1 in HSE06, even with the Fermi level at the conduction edge."], "atoms": [{"line": "O 1s of atom 82", "is": "the most changed O within 4 Å", "neighbours_(and_how_many_O_each_metal_has)": "Zn at 1.99 Å (4 O), Zn at 2.01 Å (3 O), Zn at 2.05 Å (4 O), In at 2.12 Å (5 O)", "from_the_defect_Å": 2.96, "in_the_perfect_film": "Zn at 1.95 Å (4 O), Zn at 1.96 Å (4 O), Zn at 2.04 Å (4 O), In at 2.16 Å (5 O)", "moved_from_there_Å": 0.11, "initial-state_shift_in_r²SCAN_eV": 0.08, "of_which_the_change_from_the_perfect_film_eV": -0.31, "shift_with_the_hole_eV": {"r²SCAN": -0.11, "LAK": -0.13, "HSE06": -0.13}}, {"line": "Zn 2p of atom 47", "is": "the nearest metal to an H on metal", "neighbours": "O at 1.98, 2.01 and 2.02 Å; H at 1.69 Å; nearest metal Zn at 2.79 Å", "from_the_defect_Å": 1.68, "in_the_perfect_film": "O at 1.94, 1.96, 1.98 and 2.00 Å; nearest metal Zn at 2.66 Å", "moved_from_there_Å": 0.15, "initial-state_shift_in_r²SCAN_eV": 1.04, "of_which_the_change_from_the_perfect_film_eV": 0.71, "shift_with_the_hole_eV": {"r²SCAN": 0.65, "LAK": 0.67, "HSE06": 0.64}}, {"line": "Zn 2p of atom 58", "is": "a metal with a share of the trapped electrons", "neighbours": "O at 1.92 and 2.03 Å; H at 2.01 Å; nearest metal Zn at 2.44 Å", "from_the_defect_Å": 2.01, "in_the_perfect_film": "O at 1.93, 1.93, 2.00 and 2.09 Å; nearest metal Zn at 2.61 Å", "moved_from_there_Å": 1.46, "s_electrons_gained_in_r²SCAN": 0.13, "initial-state_shift_in_r²SCAN_eV": 1.29, "of_which_the_change_from_the_perfect_film_eV": 1.17, "shift_with_the_hole_eV": {"r²SCAN": 0.36, "LAK": 0.33, "HSE06": 0.31}}, {"line": "Zn 2p of atom 52", "is": "a metal with a share of the trapped electrons", "neighbours": "O at 1.95, 1.99 and 2.02 Å; nearest metal Zn at 2.44 Å", "from_the_defect_Å": 3.89, "in_the_perfect_film": "O at 1.92, 1.92, 1.93 and 2.16 Å; nearest metal Zn at 2.80 Å", "moved_from_there_Å": 0.68, "s_electrons_gained_in_r²SCAN": 0.05, "initial-state_shift_in_r²SCAN_eV": 0.58, "of_which_the_change_from_the_perfect_film_eV": 0.4, "shift_with_the_hole_eV": {"r²SCAN": -0.07, "LAK": -0.12, "HSE06": -0.15}}], "other_atoms_within_4_Å": {"columns": "the atom (and its neighbours), its distance from the defect in Å, its initial-state shift in r²SCAN, and the change in that from the perfect film, in eV", "rows": ["Zn 32 (4 O and 1 H, was 4 O) 1.86 0.64 0.38", "O 83 (Zn4) 2.56 -0.01 0.09", "Zn 68 (3 O, was 4 O) 2.75 0.74 0.61", "O 76 (InZn3) 2.90 0.04 -0.12", "O 130 (Zn4) 2.98 0.18 0.00", "O 84 (InZn3) 3.08 0.06 0.15", "Zn 35 (4 O) 3.12 -0.06 0.13", "O 80 (InZn3) 3.13 -0.23 -0.17", "O 128 (Zn4) 3.17 0.41 0.13", "Zn 61 (4 O) 3.28 -0.16 0.08", "O 119 (Zn4) 3.30 0.22 -0.11", "In 9 (5 O) 3.42 0.06 -0.21", "O 97 (In2Zn2) 3.42 0.21 -0.11", "O 113 (Zn4) 3.43 -0.06 -0.02", "Zn 15 (3 O, was 4 O) 3.56 0.61 0.24", "O 85 (InZn3) 3.59 -0.08 0.03", "Zn 26 (4 O) 3.73 0.39 0.10", "O 93 (Zn5) 3.92 -0.10 -0.19"]}, "initial-state_shifts_in_r²SCAN_of_the_cell's_77_O": {"mean_change_from_the_perfect_film_of_the_12_within_4_Å_eV": -0.05, "greatest_eV": {"here": 0.55, "at_the_same_sites_in_the_perfect_film": 0.95}, "number_over_+0.8_eV": {"here": 0, "at_the_same_sites_in_the_perfect_film": 1}}, "rough_addition_to_the_shifts_beside_the_defect_if_it_were_alone,_with_no_background_or_free_carriers,_as_a_point_charge_in_the_film's_calculated_static_permittivity_eV": -0.23, "mean_seconds_for_one_hole_on_16_vCPUs,_with_the_last_two_starting_from_r²SCAN's_orbitals": {"the start in PBEsol": 185, "r²SCAN": 278, "LAK": 321, "HSE06": 1939}, "run_times": ["r²SCAN ground state, with core levels and field gradients, in VASP, 2 runs (150 atoms): 358 to 495 s each on 16 vCPUs (AMD EPYC, Intel Xeon).", "single points with a core hole in r²SCAN, then LAK, then HSE06, in VASP, 4 runs (150 atoms): 2,455 to 3,122 s each on 16 vCPUs (AMD EPYC, Intel Xeon).", "LAK ground state, with core levels and field gradients, in VASP (150 atoms): 684 s on 16 vCPUs (AMD EPYC).", "HSE06 ground state, with core levels and field gradients, in VASP (150 atoms): 1,794 s on 16 vCPUs (Intel Xeon)."]}